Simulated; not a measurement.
{"formula": "RuO2", "space_group": "Pa-3", "property": "relaxed structure and ground state", "method": {"name": "r²SCANh", "program": "dft", "in_general": "The crystal is relaxed with density functional theory in a plane-wave PAW code, using r²SCANh, a hybrid of r²SCAN with a tenth of exact exchange, with spin. DFT starts from a learned potential's guess (PET-MAD or PET-OMat) where that lies near the starting structure, and from the starting structure too where the guess goes far. A few collinear magnetic orders are tried wherever a moment survives, and the relaxation keeps the starting symmetry unless such an order lowers it. All this is at 0 K, for perfectly ordered crystals, without zero-point energy, spin–orbit coupling, a Hubbard U or long-range dispersion forces. Here r²SCAN relaxes each crystal first and searches its magnetic orders. r²SCANh then relaxes it again on a coarser k-mesh, and its energy is corrected to the usual mesh by the change that r²SCAN shows between the two. That leaves an error of about 2 meV per atom in an insulator, and up to 20 in a metal. Where both functionals give a crystal no moments and a gap of over 0.15 eV, and r²SCAN shows that the coarser mesh displaces its structure, that is corrected in the same way."}, "caution": "Some of these results are doubtful; see the notes after them.", "structure": {"cell": {"a": 4.853}, "sites": [["Ru", "4a", 0, 0, 0], ["O", "8c", 0.3491, 0.3491, 0.3491]], "relaxed_in": "r²SCANh", "starting_structure": "a calculated one from the Materials Project", "before_relaxation": {"space_group": "Pa-3", "cell": {"a": 4.842}, "sites": [["Ru", "4a", 0, 0, 0], ["O", "8c", 0.3509, 0.3509, 0.3509]]}}, "values": {"volume_Å3_per_atom": 9.53, "density_g_per_cm3": 7.73, "formation_energy_eV_per_atom": -1.114, "band_gap_eV": 0.57, "least_direct_gap_eV": 1.13, "magnetic_order": "antiferromagnetic", "net_spin_moment_μB_per_formula_unit": 0.0, "largest_atomic_spin_moment_μB": 1.02}, "notes_on_the_results": {"notes": ["Relaxed RuO₂: space group Pa-3, 12 atoms in the primitive cell, 9.53 Å³ per atom, 7.73 g/cm³", "Neighbours: Ru has 6 O at 1.99 Å [RuO₆ octahedron, angles 82 to 98°]. O has 3 Ru at 1.99 Å. The shortest Ru–Ru distance is 3.43 Å.", "Formation energy: −1.114 eV per atom, from hcp Ru (space group P6_3/mmc) and O₂ molecules.", "Magnetism: antiferromagnetic, with no net moment. Spins are opposed in 2/3 of the Ru–Ru pairs at 3.43 Å and in none at 4.85 Å. The spins form alternating (100) layers, 2.4 Å apart. The moments within atomic spheres, whose radii are about 0.4 of each atom's shortest bond and so grow with it, are Ru ±1.02 μB. This order is the lowest that a search in r²SCAN found from eight collinear starts. r²SCANh didn't give both parallel and opposed spins in states that can be compared, so no energy between orders is given. In r²SCAN itself, the best order with opposed spins lies 5.9 meV per Ru below parallel spins.", "This order strains the crystal by up to 0.4% and shifts atoms by up to 0.02 Å, which is averaged out in the structure above. Before that averaging, Ru has 6 O (2 at 1.97, 2 at 1.98 and 2 at 2.01 Å).", "r²SCANh began from r²SCAN's result, and ran on a coarser k-mesh. r²SCAN makes this crystal a metal, unlike r²SCANh, so it can't correct the energy for that mesh, which may leave it off by a few meV per atom.", "r²SCAN had relaxed the crystal to 9.49 Å³ per atom.", "Band gap (r²SCANh): 0.57 eV, indirect, from a point near k = (0.5, 0.25, 0) to Γ. The least direct gap is 1.13 eV, at a point near k = (0.38, 0.12, 0.12). Here k is in the reciprocal axes of the conventional cell. On this structure r²SCAN has no gap."]}, "run_times": {"this_calculation": ["r²SCAN single point, 10 runs (12 atoms): from 3 s (256 k-points, light settings) to 40 s (250 k-points, spin-polarised, light settings) on 4 vCPUs, summing to 3.9 min.", "r²SCAN single point, 10 runs (spin-polarised): from 14 s (12 atoms, 250 k-points, light settings) to 73 s (12 atoms, 700 k-points) on 16 vCPUs (AMD EPYC), summing to 7.0 min.", "r²SCAN relaxation, 2 runs (12 atoms, 432 k-points): 9 s (3 steps) and 2.6 min (spin-polarised, 5 steps) on 16 vCPUs (AMD EPYC).", "r²SCAN+U single point, 19 runs: from 4 s (12 atoms, 5×5×5 k-mesh, light settings) to 2.3 min (12 atoms, 5×5×5 k-mesh, spin-polarised) on 4 vCPUs, summing to 12 min.", "r²SCAN+U single point, 2 runs (spin-polarised): 23 s (12 atoms, 432 k-points) and 35 s (24 atoms, 54 k-points, light settings) on 16 vCPUs (AMD EPYC).", "r²SCAN+U search for the lowest filling of the orbitals, 2 runs (12 atoms, 3×3×3 k-mesh, spin-polarised, light settings): 10 s to 2.0 min each on 4 vCPUs (Intel Xeon).", "r²SCANh single point, 10 runs (12 atoms): from 31 s (5×5×5 k-mesh) to 8.4 min (5×5×5 k-mesh, spin-polarised) on 16 vCPUs, summing to 28 min.", "PBEsol+U single point, 12 runs (12 atoms, 3×3×3 k-mesh, spin-polarised): 6 to 22 s each on 4 vCPUs, summing to 1.7 min.", "PBEsol+U search for the lowest filling of the orbitals, 3 runs (12 atoms, 3×3×3 k-mesh, spin-polarised, light settings): 19 to 32 s each on 4 vCPUs, summing to 77 s.", "r²SCANh single point, with its SCF unconverged, 2 runs (12 atoms, 5×5×5 k-mesh, spin-polarised): 58 to 79 s each on 16 vCPUs (AMD EPYC).", "r²SCANh relaxation, 2 runs (12 atoms, 5×5×5 k-mesh, spin-polarised): 9.8 min (5 steps) and 11 min (6 steps) on 16 vCPUs (AMD EPYC).", "r²SCAN single point with band energies (12 atoms, 700 k-points, bands at 534 k-points, spin-polarised): 41 s on 16 vCPUs (AMD EPYC).", "r²SCANh single point with band energies, 2 runs (12 atoms, 128 k-points, spin-polarised): 3.3 min (bands at 8 k-points) and 3.8 min (bands at 6 k-points) on 16 vCPUs (AMD EPYC).", "Together these used 20 vCPU-hours."]}}